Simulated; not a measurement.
{"formula": "C11H9CeN2O7", "space_group": "P-1", "property": "band gap", "method": {"name": "HSE06, without phonons or spin–orbit coupling", "program": "dft", "known_error": "We have no test on such magnets, and in our tests on 44 magnetic insulators of 3d metals HSE06 missed the measured gap by 0.7 eV on average."}, "notes": ["Coordinates of k are in the reciprocal axes of the conventional cell.", "The remaining notes are on the crystal's structure and ground state.", "r²SCAN leaves the 4f electron of trivalent Ce at the Fermi level, which can make an insulator a metal. A partly filled 4f shell has several states in r²SCAN, and a calculation can end in one that is up to 0.1 eV per atom above the lowest.", "r²SCAN+rVV10 can choose the wrong magnetic order, or give one to a crystal that really has none."], "caution": "The crystal's structure or ground state is in some doubt; see the notes after the results.", "values": {"band_gap_eV": 3.25, "gap_type": "direct", "valence_top_at": "zone-boundary point k = (0.5, 0, 0.5)", "conduction_bottom_at": "zone-boundary point k = (0.5, 0, 0.5)", "least_direct_gap_eV": 3.25}, "structure": {"cell": {"a": 7.449, "b": 8.798, "c": 9.684, "alpha": 86.08, "beta": 86.81, "gamma": 85.96}, "sites": [["N", "2i", 0.1231, 0.3015, 0.2157], ["N", "2i", 0.1403, 0.7543, 0.8597], ["H", "2i", 0.091, 0.7669, 0.6443], ["H", "2i", 0.204, 0.7157, 0.1512], ["H", "2i", 0.2759, 0.7753, 0.8512], ["H", "2i", 0.2865, 0.7228, 0.4554], ["H", "2i", 0.3327, 0.1106, 0.7284], ["H", "2i", 0.3918, 0.4007, 0.0143], ["H", "2i", 0.3698, 0.8858, 0.4456], ["H", "2i", 0.3756, 0.0377, 0.8998], ["H", "2i", 0.4663, 0.8499, 0.1989], ["Ce", "2i", 0.3491, 0.3588, 0.3978], ["C", "2i", 0.017, 0.3469, 0.6425], ["C", "2i", 0.0369, 0.7128, 0.9758], ["C", "2i", 0.0397, 0.7429, 0.7494], ["C", "2i", 0.0638, 0.3497, 0.791], ["C", "2i", 0.073, 0.6966, 0.1151], ["C", "2i", 0.1298, 0.3208, 0.0724], ["C", "2i", 0.2334, 0.3834, 0.838], ["C", "2i", 0.2649, 0.37, 0.9791], ["C", "2i", 0.3834, 0.4434, 0.7465], ["C", "2i", 0.4375, 0.063, 0.797], ["C", "2i", 0.475, 0.0773, 0.2637], ["O", "2i", 0.1215, 0.2717, 0.5612], ["O", "2i", 0.1342, 0.5922, 0.3915], ["O", "2i", 0.3595, 0.4867, 0.619], ["O", "2i", 0.3691, 0.066, 0.3701], ["O", "2i", 0.3821, 0.78, 0.4875], ["O", "2i", 0.4671, 0.5423, 0.2035], ["O", "2i", 0.4872, 0.7923, 0.79]], "relaxed_in": "r²SCAN+rVV10", "starting_structure": "a measured one from the Crystallography Open Database"}, "ground_state": {"method": "r²SCAN+rVV10", "program": "dft", "energy_above_hull_meV_per_atom": 151, "band_gap_eV": 0.89, "magnetic_order": "ferromagnetic", "kind_of_order_is_decided_in_this_method": false}, "notes_on_the_results": {"notes": ["Both edges belong to the majority spin.", "The valence bands are as high at the zone-boundary point k = (0.5, 0.5, 0.5), to within 0.01 eV.", "The remaining notes are on the crystal's structure and ground state.", "The magnetic order is undecided, since the lowest states are too close to rank with confidence.", "The gap depends on the order: in r²SCAN+rVV10 and on the same k-points, another state, with opposed spins and no net moment, has a gap that is 0.06 eV wider."]}, "run_times": {"this_property": ["HSE06 single point with band energies (60 atoms, 12 k-points, bands at 7 k-points, spin-polarised): 24 min on 32 vCPUs (AMD EPYC)."]}}